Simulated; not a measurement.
{"formula": "CaMnTi2O6", "space_group": "P4_2mc", "property": "altermagnetism and spin splitting", "method": {"name": "r²SCAN+U (U = 1.7 eV on Mn and 1.4 eV on Ti)", "program": "dft", "known_error": "Its classing of a given order agreed with a second analysis for all 137 antiferromagnets in our tests, and r²SCAN overstated the largest splitting by 40% in the one metal that we set against photoemission (Yang et al., arXiv:2405.12575)."}, "notes": ["A mean splitting is over a k-mesh with points where symmetry allows no splitting, which in our tests made it typically 5% too low, and can hide most of a small one.", "The remaining notes are on the crystal's structure and ground state.", "The measured crystal that matches it was made under high pressure, and may be only metastable at normal pressure.", "In our tests on oxides of divalent Mn or Ni, the gap in r²SCAN with a U was mostly too narrow, by up to 1.8 eV.", "r²SCAN+U can choose the wrong magnetic order, or give one to a crystal that really has none."], "values": {"is_altermagnet": true, "largest_spin_moment_within_a_sphere_μB": 4.21, "wave_type": "d", "mean_splitting_in_the_top_1_eV_of_filled_states_eV": 0.031, "mean_splitting_in_the_bottom_1_eV_of_empty_states_eV": 0.009, "largest_splitting_in_those_filled_states_eV": 0.156, "is_clearly_below_other_sorts_of_order": true, "best_other_order_less_best_altermagnet_meV_per_magnetic_atom": 1.9}, "structure": {"cell": {"a": 7.526, "c": 7.628}, "sites": [["Ca", "2a", 0, 0, 0], ["Ca", "2b", 0.5, 0.5, 0.0525], ["Mn", "2c", 0, 0.5, 0.0225], ["Mn", "2c", 0, 0.5, 0.5809], ["Ti", "8f", 0.245, 0.2574, 0.285], ["O", "4d", 0.1943, 0, 0.7371], ["O", "4d", 0.2977, 0, 0.3314], ["O", "4e", 0.2093, 0.5, 0.2023], ["O", "4e", 0.3052, 0.5, 0.8063], ["O", "8f", 0.1975, 0.3026, 0.5208]], "relaxed_in": "r²SCAN+U (U = 1.7 eV on Mn and 1.4 eV on Ti)", "starting_structure": "a measured one from the Crystallography Open Database"}, "ground_state": {"method": "r²SCAN+U", "program": "dft", "energy_above_hull_meV_per_atom": 14, "magnetic_order": "antiferromagnetic"}, "notes_on_the_results": {"notes": ["In the calculated order, spins are parallel out to 4.26 Å, and opposed in all of the Mn1–Mn2 pairs at 5.34 Å and in all of the Mn1–Mn1 pairs at 6.55 Å. An element's sites are numbered as they come in the structure. The real crystal's pattern can be another.", "It is an altermagnet, of d-wave type. No translation or inversion takes one spin's atoms to the other's, but a fourfold screw rotation does. So the two spins' bands are split, with a sign that changes across two surfaces through Γ. Of the orders that were searched, the best that isn't an altermagnet lies 2 meV per Mn higher. That compares the best order of each sort on the structure and k-points of the search's rougher runs, and so leaves out what each gains by relaxing. An order that alternates from cell to cell is no altermagnet. For each of the 5 distinct ways to double the cell, the one that is most like this order was also run, with no atom moved from this order's own relaxed structure. The lowest of those, which alternates across the (111) planes, lies 1.9 meV per Mn higher. The energy that is given for the best other order counts the lowest of the doubled cells too.", "The splittings leave out spin–orbit coupling, and are between each band and the same band of the other spin at its k-point. The largest splitting found in the top 1 eV of the filled states is 0.16 eV, between −0.85 and −0.69 eV from the valence top, at R. Bands are paired in order of energy, which understates a splitting where they cross."]}, "run_times": {"this_property": ["r²SCAN+U single point, 6 runs (spin-polarised): from 42 s (40 atoms, 64 k-points) to 76 s (80 atoms, 32 k-points) on 16 vCPUs (AMD EPYC), summing to 6.2 min."]}}